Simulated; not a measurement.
{"step": "cyclo[CH(SiH)CHCHCHCH]* → cyclo[CH(Si)CHCHCHCH]* + H*", "face": "CsCl-type RuSi(110)", "about": "Part of a network of reactions for the thermal atomic layer deposition of RuSi on itself. The slab was cut from the crystal at rev-vdW-DF2's lattice (a = 2.931 Å), and is 6.3 Å thick, with its lowest 50% of atoms held and Ru and Si outermost. In rev-vdW-DF2 it had the lowest surface energy of 8 endings of 5 low-index faces that aren't polar, each in its smallest cell, at chemical potentials midway between those of the film's equilibria with its two neighbouring solids. In rev-vdW-DF2's tests of this slab with Cl, CO and an adatom, a finer k-mesh than the energies' moved an energy of adsorption by up to 0.03 eV (1.5%), a wider cell (where the site was the same) by 0.02 eV (1.1%), and more held layers by 0.04 eV (2.2%), where the percentages are of those energies' mean size. The film is taken to be this form of the crystal, though it may grow in another, or be amorphous.", "method": "Plane-wave PAW DFT in our DFT code. rev-vdW-DF2 made the structures and vibrations, from starts that learned potentials proposed, and r²SCAN+rVV10, optB88-vdW and RPBE are single points on those structures. optB88-vdW is close kin to rev-vdW-DF2, so their agreement shows little, and RPBE has no dispersion, so it binds large fragments too weakly. A star marks what is adsorbed. Each fragment is alone in its cell on a clean face, where a film that grows is crowded and rough. Energies are electronic, with no zero-point energy unless they say so. The slab is Ru32Si32, with its lowest 32 atoms held, in a cell of 0.97 nm² by 22.5 Å, with a dipole correction. Its k-mesh is 2×2 shifted for structures and 3×3 for energies, which are extrapolated from a Gaussian smearing of 0.2 eV. Each energy had a search for lower electronic states. rev-vdW-DF2's also tested for a magnet, and the other methods have spin only where it found one. Wavenumbers are with the slab held still, so by the reduced mass the stretch of a bond to one of its atoms is too low, by up to about half where that atom is much the lighter. Reactants and products are each at their lowest found, and apart, from runs that aren't among those timed here. Atoms count as bonded within 1.22 times the sum of their covalent radii plus 0.1 Å, and hollows of different stacking aren't told apart.", "search": "The learned potential PET-MAD began 18 scans and 40 guesses with the bonds half made, and refined the lowest, which it also tried at 24 other places. Another learned potential climbed from 32 copies of the lowest tops. DFT tried 1 of the lowest paths, and a lower one may exist. Moves between sites and conformers are taken to be faster than the step. One calculator jumped between all these structures, which is the likely cause of any warning on its trajectory's energy.", "known_errors": ["Against 15 barriers of small molecules on Ru, Rh, Ir and NiAl, derived from measurements (three are those of functionals that match molecular beams, one of them RPBE), the mean absolute error was 0.41 eV (46% of the mean size) in rev-vdW-DF2, 0.50 (55%) in r²SCAN+rVV10, 0.35 (39%) in optB88-vdW and 0.16 (18%) in RPBE. On average rev-vdW-DF2 put the 7 from the gas 0.56 eV (77%) too low, the 5 splittings on the surface 0.29 eV (31%) too low and the 3 recombinations 0.28 eV (22%) too high. In rev-vdW-DF2, 29 differences between them of over 0.2 eV (0.87 on average) were 58% off, and 86% had the right sign. So rev-vdW-DF2 missed our pass mark (0.2 eV and 25%, with differences under 50% off and 85% right in sign). RPBE met it. Trends between faces are barely tested. No measured case had a halogen, a precursor or a large ligand, or was on Mo or a silicide.", "A random 162 steps were searched again on PET-MAD alone, about three times as hard and from another seed. In rev-vdW-DF2 its top was over 0.1 eV lower (about 14% of a typical barrier) in 24, and that much higher in 11. Only 10 of the lower ones were converged saddles that lead to the products, and those were at most 0.5 eV lower.", "As a test of the program alone, VASP made r²SCAN+rVV10 single points on the same structures for 1099 steps of smaller fragments without spin. Its barriers differed from our DFT code's by a mean 0.004 eV (0.6% of their mean size), and by at most 0.03."], "outcome": "The top is a saddle that was converged on DFT's forces, with a negative curvature along its mode. DFT relaxations from its two sides gave the structures before and after it. Those could stop at 0.05 eV/Å, so either may be a shelf and no true minimum.", "top_above_the_reactants_eV": {"rev-vdW-DF2": 0.67, "r²SCAN+rVV10": 0.77, "optB88-vdW": 0.75, "RPBE": 0.8, "range": "0.13 eV, 17% of their mean size (0.10 eV without RPBE)"}, "reaction_energy_eV": {"rev-vdW-DF2": 0.35, "r²SCAN+rVV10": 0.4, "optB88-vdW": 0.4, "RPBE": 0.46, "range": "0.11 eV, 27% of their mean size (0.05 eV without RPBE)", "signs": "agree"}, "rates": {"about": "By transition-state theory, at kT/h over the highest in free energy of the top and the two sides, with no tunnelling, diffusion or count of equivalent paths. Where two fragments meet, a constant is per site, and is to be multiplied by both coverages. The adsorbate's atoms vibrate harmonically on a rigid slab, with imaginary modes and those under 50 cm⁻¹ raised to that, which understates the entropy of what is loosely bound.", "°C": [200, 300, 400], "forward": {"rev-vdW-DF2_zero_point_change_to_the_top_eV": -0.1, "rev-vdW-DF2_prefactor_over_the_top_at_300_°C_per_s": "1.2e+13", "log10_rate_constant_per_s": {"rev-vdW-DF2": [6.9, 8.1, 8.9], "r²SCAN+rVV10": [5.8, 7.2, 8.1], "optB88-vdW": [6.1, 7.4, 8.3], "RPBE": [5.5, 6.9, 7.9], "range": [1.4, 1.2, 1.0], "range_without_RPBE": [1.1, 0.9, 0.8]}}, "backward": {"rev-vdW-DF2_zero_point_change_to_the_top_eV": -0.05, "rev-vdW-DF2_prefactor_over_the_top_at_300_°C_per_s": "7.5e+12", "log10_rate_constant_per_s": {"rev-vdW-DF2": [10.0, 10.6, 10.9], "r²SCAN+rVV10": [9.4, 10.1, 10.5], "optB88-vdW": [9.7, 10.3, 10.7], "RPBE": [9.8, 10.4, 10.8], "range": [0.6, 0.5, 0.4], "range_without_RPBE": [0.6, 0.5, 0.4]}}}, "in_rev-vdW-DF2": {"apart": {"cyclo[CH(SiH)CHCHCHCH]*": "Si to 2 Ru and 1 Si; C to 1 Ru (×4)", "H*": "H to 1 Ru", "cyclo[CH(Si)CHCHCHCH]*": "Si to 2 Ru and 1 Si; C to 1 Ru (×4)"}, "along_the_path": {"before": {"eV_against_the_top_on_the_structures_mesh": -0.34, "parting_Si1–H2_Å": 1.66, "bonded": "Si to 2 Ru and 1 Si; H to 1 Ru; C to 1 Ru (×4)"}, "top": {"eV_against_the_top_on_the_structures_mesh": 0.0, "parting_Si1–H2_Å": 3.31, "bonded": "Si to 2 Ru and 1 Si; H to 1 Ru; C to 1 Ru (×4)"}, "after": {"eV_against_the_top_on_the_structures_mesh": -0.33, "parting_Si1–H2_Å": 4.49, "bonded": "Si to 2 Ru and 1 Si; H to 1 Ru; C to 1 Ru (×4)"}}, "at_the_top": {"bonds_to_the_slab_Å": {"Si1–Ru(s)": [2.4, 2.42], "Si1–Si(s)": [2.46], "H2–Ru(s)": [1.74], "C5–Ru(s)": [2.32], "C7–Ru(s)": [2.27], "C9–Ru(s)": [2.28], "C11–Ru(s)": [2.33]}, "own_bonds_Å": {"Si1–C3": 1.98, "C3–C5": 1.52, "C5–C7": 1.42, "C7–C9": 1.49, "C3–C11": 1.52, "C9–C11": 1.42}, "bader_charge_e": -0.17, "bader_charges_e": {"Si1": 0.81, "C3": -0.57, "C5": -0.12, "C7": -0.12, "C9": -0.12, "C11": -0.11}, "work_function_eV": {"clean": 5.14, "with_it": 4.2}, "d_band_centre_of_the_bonded_atoms_when_clean_eV": -1.33, "largest_move_of_a_slab_atom_Å": 0.24, "wavenumbers_cm-1": "275i 142 144 178 232 266 279 288 331 360 396 574 612 740 757 792 800 863 907 911 956 958 1034 1036 1049 1144 1223 1293 1320 1370 1386 2847 3075 3083 3093 3098", "structure_Å": "Si1 0.00 0.00 1.73; H2 -2.40 -2.21 1.17; C3 1.47 -1.06 2.52; H4 1.32 -0.95 3.62; C5 2.90 -0.62 2.21; H6 3.27 0.33 2.60; C7 3.72 -1.78 2.13; H8 4.76 -1.82 2.48; C9 2.85 -2.98 2.13; H10 3.21 -3.95 2.49; C11 1.50 -2.56 2.23; H12 0.71 -3.20 2.60; Si(s) 1.19 -0.89 -0.22; Ru(s) -1.46 -0.83 -0.01; Ru(s) 0.29 1.56 -0.07; Ru(s) -3.06 -3.20 -0.10; Ru(s) 3.66 -0.89 0.04; Ru(s) 1.99 -3.21 0.04"}}, "run_times": ["a search for a fragment's poses with the learned potential PET-MAD (76 atoms): 366 s on 16 vCPUs (AMD EPYC).", "a search for a step's saddles with the learned potential PET-MAD (76 atoms): 794 s on 16 vCPUs (AMD EPYC).", "rev-vdW-DF2 search for a saddle and its ends in our DFT code, with the learned potential PET-MAD choosing the steps (76 atoms): 970 s on 16 vCPUs (Intel Xeon).", "rev-vdW-DF2 relaxation of a slab in our DFT code (64 atoms): 22 s on 16 vCPUs (AMD EPYC).", "rev-vdW-DF2 single point on a slab in our DFT code, with a search for lower electronic states, 3 runs (64 to 76 atoms): 13 to 522 s each on 16 vCPUs (AMD EPYC, Intel Xeon).", "r²SCAN+rVV10 single point on a slab in our DFT code, with a search for lower electronic states, 2 runs (64 to 76 atoms): 57 to 149 s each on 16 vCPUs (AMD EPYC, Intel Xeon).", "optB88-vdW single point on a slab in our DFT code, with a search for lower electronic states, 2 runs (64 to 76 atoms): 25 to 31 s each on 16 vCPUs (AMD EPYC).", "RPBE single point on a slab in our DFT code, with a search for lower electronic states, 2 runs (64 to 76 atoms): 15 to 32 s each on 16 vCPUs (AMD EPYC).", "searches for saddles and their ends with a learned potential, and not DFT (76 atoms): 38 s on one shared H100.", "rev-vdW-DF2 force constants of an adsorbate by finite differences in our DFT code, 2 runs (76 atoms): 287 to 359 s each on 16 vCPUs (AMD EPYC)."]}